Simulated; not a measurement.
{"formula": "BeSnAsP", "space_group": "Cc", "property": "orbital make-up of the electronic states", "method": {"name": "r²SCAN, with Löwdin's projections of the states", "program": "our DFT code", "known_error": "In our tests on 61 crystals, our DFT code and VASP agreed within 0.05 eV on a centre and 1 point on a share nine times in ten, but another choice of orbitals often changes a share by 10 to 60% of itself, and typically moves a centre by 0.1 eV, or by 0.3 for an early metal's d and 0.7 for a metal's p."}, "notes": ["Our DFT code projects the states on free atoms' orbitals, made orthogonal by Löwdin's method, and our own script averages over energy, so counts and shares are approximate.", "A shell's centre is the mean energy of the middle 80% of its filled states, over all its element's atoms, and its marks are the means around their 10% and 90% points. Its count includes its share of the bonds, so a formally empty shell has one too.", "Energies are from the valence-band top, and states are counted down to −17 eV. A shell may have gaps between its marks, so its centre is a mean and needn't be a level. Weight in a distant band can pull a mark far out, and the centre too.", "The shares of the highest filled and the lowest empty state are means over any states that are degenerate with them. Those within 0.3 eV can differ, since a flatter band nearby can outweigh that state.", "The rest of the states lies in shells that aren't named, such as most elements' outer s, or in no orbital, as between the atoms.", "These states are calculated without spin–orbit coupling, which would split Sn 5p."], "values": {"filled_shells": {"Sn 5s": {"electrons_per_atom": 1.3, "centre_eV": -7.97, "lower_mark_eV": -12.1, "upper_mark_eV": -4.8}, "Sn 5p": {"electrons_per_atom": 2.2, "centre_eV": null, "lower_mark_eV": null, "upper_mark_eV": -1.5}, "As 4s": {"electrons_per_atom": 1.4, "centre_eV": -10.96, "lower_mark_eV": -12.3, "upper_mark_eV": -6.5}, "As 4p": {"electrons_per_atom": 3.6, "centre_eV": -2.93, "lower_mark_eV": -6.2, "upper_mark_eV": -1.1}, "P 3p": {"electrons_per_atom": 3.6, "centre_eV": -3.23, "lower_mark_eV": -6.3, "upper_mark_eV": -1.3}}, "shares_within_0.3_eV_of_the_valence_band_top_percent": {"As 4p": 46, "P 3p": 34, "Sn 5p": 8, "As 4s": 1, "the rest": 11}, "shares_within_0.3_eV_of_the_conduction_band_bottom_percent": {"Sn 5s": 25, "P 3p": 21, "As 4p": 20, "Sn 5p": 13, "As 4s": 3, "the rest": 18}, "shares_of_the_highest_filled_state_percent": {"As 4p": 52, "P 3p": 31, "Sn 5p": 5, "As 4s": 1, "the rest": 10}, "shares_of_the_lowest_empty_state_percent": {"Sn 5s": 30, "P 3p": 23, "As 4p": 21, "Sn 5p": 10, "As 4s": 2, "the rest": 14}}, "structure": {"cell": {"a": 7.8, "b": 7.793, "c": 6.754, "beta": 125}, "sites": [["Be", "4a", 0, 0.1161, 0], ["Sn", "4a", 0.0118, 0.3711, 0.4994], ["As", "4a", 0.354, 0.152, 0.2493], ["P", "4a", 0.406, 0.4002, 0.7498]], "relaxed_in": "r²SCAN", "starting_structure": "a calculated one from the Open Quantum Materials Database"}, "ground_state": {"method": "r²SCAN", "program": "our DFT code", "energy_above_hull_meV_per_atom": 5, "magnetic_order": "none"}, "notes_on_the_results": {"notes": ["Part of Sn 5p lies far down, among the s bands, which pull its lower mark down to −11.1 eV, and can pull its centre too, which comes out at −4.24 eV, so neither is given as a value.", "The remaining notes are on the crystal's structure and ground state.", "At its size, the gap in r²SCAN is typically 20 to 40% too narrow, by our tests, and can be under half the real one."]}, "run_times": {"this_property": ["Our DFT code, r²SCAN single point with density of states (8 atoms, 5×5×5 k-mesh, 1,210-point k-mesh for the density of states): 24 s on 16 vCPUs (AMD EPYC)."]}}